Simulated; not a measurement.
{"formula": "LaCoGaN", "space_group": "P4/nmm", "property": "electric field gradients and quadrupole couplings", "method": {"name": "r²SCAN", "program": "dft", "known_error": "In our tests on 74 crystals, none a known magnet or with a U, 83 quadrupole couplings lay typically 10% from the measured ones, but small ones can be far off, and in four salts with nearly degenerate d orbitals Fe's Mössbauer splittings were mostly 1.6 to 3 times too large."}, "notes": ["The gradients are for atoms at rest. Vzz is the tensor's principal value of largest size. A coupling is the size of eQVzz/h, for the isotope's tabulated quadrupole moment Q (Stone, IAEA, INDC(NDS)-0833, 2021).", "The gradients are those of the magnetic state, whose order, uneven filling of the orbitals or slight distortion can give a site a gradient or an asymmetry that the structure's symmetry forbids. Where it makes a site's atoms differ, the largest is given. An NQR line leaves out the hyperfine field of that order, which would split it.", "The remaining notes are on the crystal's structure and ground state.", "r²SCAN puts the magnetic metals Cr, Fe and Co too low in energy beside many of their compounds, so this crystal's energy above the hull may be too high."], "caution": "Some of these results are doubtful; see the notes after them.", "values": {"sites": {"La": {"Vzz_1e21_V_per_m2": 1.23, "asymmetry": 0.0, "isotope": "139La", "quadrupole_coupling_size_MHz": 6.15, "highest_NQR_line_MHz": 1.32}, "Co": {"Vzz_1e21_V_per_m2": 1.76, "asymmetry": 0.0, "isotope": "59Co", "quadrupole_coupling_size_MHz": 17.9, "highest_NQR_line_MHz": 3.84}, "Ga": {"Vzz_1e21_V_per_m2": 0.42, "asymmetry": 0.0, "Vzz_axis": "along c", "isotope": "69Ga", "quadrupole_coupling_size_MHz": 1.75, "highest_NQR_line_MHz": 0.873}, "N": {"Vzz_1e21_V_per_m2": -1.81, "asymmetry": 0.0, "isotope": "14N", "quadrupole_coupling_size_MHz": 0.893, "highest_NQR_line_MHz": 0.67}}}, "structure": {"origin_choice": 2, "cell": {"a": 3.908, "c": 8.47}, "sites": [["La", "2c", 0.25, 0.25, 0.3438], ["Co", "2c", 0.25, 0.25, 0.836], ["Ga", "2a", 0.75, 0.25, 0], ["N", "2c", 0.25, 0.25, 0.6288]], "relaxed_in": "r²SCAN", "starting_structure": "a calculated one from the Alexandria database"}, "ground_state": {"method": "r²SCAN", "program": "dft", "energy_above_hull_meV_per_atom": 69, "magnetic_order": "antiferromagnetic", "kind_of_order_is_decided_in_this_method": false}, "notes_on_the_results": {"notes": ["By Löwdin's projections, Ga's p orbital along the axis of Vzz holds 0.79 electrons, and the two across it 0.76 each on average. These counts move charge from anions to cations, so they compare only between sites with like neighbours, and to about 0.03 electron. In our tests an imbalance of under 0.2 electron followed the gradient poorly.", "At La, Co and N, a coarser mesh of k-points may change the gradient by up to a quarter, or by 0.04 × 10²¹ V/m² where it is small.", "The remaining notes are on the crystal's structure and ground state.", "The magnetic order is undecided, since the lowest states are too close to rank with confidence. Only some starts reach its moments, and DFT often gives such a metal moments that the real one lacks, so this one's may not be real."]}, "run_times": {"this_property": ["r²SCAN single point with electric field gradients, 2 runs (8 atoms, spin-polarised): 52 s (1,440 k-points) and 96 s (3,072 k-points) on 16 vCPUs (AMD EPYC).", "r²SCAN single point (8 atoms, 648 k-points, spin-polarised): 3.0 min on 4 vCPUs (AMD EPYC).", "Together these used 52 vCPU-minutes."]}}